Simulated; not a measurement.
{"formula": "ZrP2Se6", "space_group": "R3", "property": "Pockels effect", "method": {"name": "r²SCAN perturbation theory for χ⁽²⁾, the Raman tensors and the Born charges, and r²SCAN+rVV10 finite displacements for the vibrations at Γ, in a clamped cell at 0 K and at low optical frequency", "program": "The DFT code, with our own scripts for combining those by Veithen, Gonze and Ghosez's formula", "known_error": "In our tests on ten bulk crystals with gaps over 1.5 eV in r²SCAN, a main entry was typically 16% from the measured one and 0.6 to 1.3 times it, but three or four times off against films of AlN and GaN, and other entries were rougher."}, "notes": ["r is in Voigt's notation, with x along a and z along c. Symmetry gives the entries that aren't listed, and all change sign in the inverted crystal.", "Each largest value is over all polarisations of the light and directions of the field. The field's sense, which isn't given, is the one that makes r positive, and its parts' signs follow that.", "A field E changes the refractive index n by −n³rE/2.", "The remaining notes are on the crystal's structure and ground state.", "The gap in r²SCAN+rVV10 is typically 20 to 30% too narrow, by our tests."], "structure": {"cell": {"a": 6.484, "c": 20.136}, "sites": [["Zr", "3a", 0, 0, 0], ["P", "3a", 0, 0, 0.2771], ["P", "3a", 0, 0, 0.387], ["Se", "9b", 0.0028, 0.3598, 0.752], ["Se", "9b", 0.0066, 0.6397, 0.5794]], "relaxed_in": "r²SCAN+rVV10", "starting_structure": "a calculated one from the Alexandria database"}, "values": {"largest_r_pm_per_V": 2.49, "largest_n3r_pm_per_V": 60.7, "largest_n3r_over_the_permittivity_along_the_field_pm_per_V": 4.9, "of_the_largest_r": {"light_polarised": "at θ = 82° from z and φ = 56° from x", "field": "at θ = 88° from z and φ = −17° from x", "electrons_part_pm_per_V": 0.33, "ions_part_pm_per_V": 2.16, "clamped_permittivity_along_the_field": 12.6, "vibrations_that_give_most": [{"frequency_cm-1": 205, "part_pm_per_V": 1.95, "kinetic_energy": "56% on Zr and 44% on Se"}, {"frequency_cm-1": 118, "part_pm_per_V": 0.36, "kinetic_energy": "84% on Se"}]}, "of_the_largest_n3r_over_the_permittivity": {"light_polarised": "at θ = 86° from z and φ = 56° from x", "field": "at θ = 60° from z and φ = −17° from x", "refractive_index": 2.903, "r_pm_per_V": 2.2, "electrons_part_pm_per_V": 0.32, "ions_part_pm_per_V": 1.88, "clamped_permittivity_along_the_field": 11.0, "vibrations_that_give_most": [{"frequency_cm-1": 205, "part_pm_per_V": 1.69, "kinetic_energy": "56% on Zr and 44% on Se"}, {"frequency_cm-1": 118, "part_pm_per_V": 0.29, "kinetic_energy": "84% on Se"}]}, "r_pm_per_V": {"r22": -2.43, "r33": -0.36, "r41": 0.35, "r11": -0.19, "r51": 0.11, "r13": 0.1}, "electrons_parts_pm_per_V": {"r22": -0.32, "r33": -0.21, "r41": 0.0, "r11": -0.09, "r51": 0.12, "r13": 0.08}, "ions_parts_pm_per_V": {"r22": -2.11, "r33": -0.15, "r41": 0.35, "r11": -0.1, "r51": -0.01, "r13": 0.02}, "refractive_indices_for_light_polarised": {"across c": 2.908, "along c": 2.341}}, "ground_state": {"method": "r²SCAN+rVV10", "program": "dft", "energy_above_hull_meV_per_atom": 0, "magnetic_order": "none"}, "notes_on_the_results": {"notes": ["The electrons' response keeps r²SCAN's own gap, which is about 1.8 eV on its k-mesh, though a mesh can miss the band edges. The cell is clamped, as above its acoustic resonances, so the part that a piezoelectric strain adds is left out.", "The product n³r is largest for about the same light and field as r."]}, "run_times": {"this_property": ["r²SCAN DFPT Raman tensors and χ⁽²⁾ with their ground state (9 atoms, 4×4×4 k-mesh, further k-points of its own for the field's response): 2.2 min on 16 vCPUs (AMD EPYC).", "r²SCAN+rVV10 finite-difference Γ-point phonons with their ground state (9 atoms, 81 k-points): 5.0 min on 4 vCPUs (Intel Xeon 6975P-C).", "r²SCAN DFPT permittivity and Born charges with their ground state (9 atoms, 81 k-points, further k-points of its own for the field's response): 52 s on 4 vCPUs (Intel Xeon Platinum 8259CL).", "Together these used 59 vCPU-minutes."]}}